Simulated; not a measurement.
{"formula": "Mg3Ag4", "space_group": "I4/mmm", "property": "orbital make-up of the electronic states", "method": {"name": "r²SCAN, with Löwdin's projections of the states", "program": "our DFT code", "known_error": "In our tests on 61 crystals, our DFT code and VASP agreed within 0.05 eV on a centre and 1 point on a share nine times in ten, but another choice of orbitals often changes a share by 10 to 60% of itself, and typically moves a centre by 0.1 eV, or by 0.3 for an early metal's d and 0.7 for a metal's p."}, "notes": ["Our DFT code projects the states on free atoms' orbitals, made orthogonal by Löwdin's method, and our own script averages over energy, so counts and shares are approximate.", "A shell's centre is the mean energy of the middle 80% of its filled states, over all its element's atoms, and its marks are the means around their 10% and 90% points. Its count includes its share of the bonds, so a formally empty shell has one too.", "Energies are from the Fermi level, and states are counted down to −12 eV. A shell may have gaps between its marks, so its centre is a mean and needn't be a level. Weight in a distant band can pull a mark far out, and the centre too.", "Densities of states are of both spins, and are converged to about 5%, except beside narrow peaks and in dips. Those at the Fermi level are averaged over about 0.1 eV, so beside a steep edge they take in its tail."], "caution": "Some of these results are doubtful; see the notes after them.", "values": {"filled_shells": {"Ag 4d": {"electrons_per_atom": 9.9, "centre_eV": -5.12, "lower_mark_eV": -6.1, "upper_mark_eV": -4.1}}, "states_at_the_fermi_level_per_eV_per_atom": 0.29, "mean_states_per_eV_per_atom_in_ranges_from_the_fermi_level": {"−1.5 to 0 eV": 0.3, "−0.3 to 0 eV": 0.31, "0 to 0.3 eV": 0.29, "0 to 1.5 eV": 0.26}, "shares_at_the_fermi_level_percent": {"Ag 4d": 5, "the rest": 95}, "states_at_the_fermi_level_per_eV_per_atom_of_its_element": {"Ag 4d": 0.028}}, "structure": {"cell": {"a": 3.398, "c": 22.128}, "sites": [["Mg", "2a", 0, 0, 0], ["Mg", "4e", 0, 0, 0.2943], ["Ag", "4e", 0, 0, 0.1407], ["Ag", "4e", 0, 0, 0.4309]], "relaxed_in": "r²SCAN", "starting_structure": "a calculated one from the Alexandria database"}, "ground_state": {"method": "r²SCAN", "program": "our DFT code", "energy_above_hull_meV_per_atom": 61, "magnetic_order": "none"}, "notes_on_the_results": {"notes": ["Within 1.5 eV of the Fermi level the density of states, per eV and atom and averaged over about 0.1 eV, is highest (0.31) at −0.40 eV. Within 1.5 eV of the Fermi level it is lowest (0.19) at the upper end of that range.", "The rest of the states lies in shells that aren't named, such as most elements' outer s, or in no orbital, as between the atoms. At the Fermi level it is so large that the named shells are a poor description. Most metals' empty p shells aren't projected on, so their neighbours' counts and shares take in part of that weight.", "The remaining notes are on the crystal's structure and ground state.", "Another structure of this formula, one from Alexandria in space group I4/mmm too but with its atoms arranged differently, lies 52 meV per atom below the crystal."]}, "run_times": {"this_property": ["Our DFT code, r²SCAN single point with density of states (7 atoms, 11×11×11 k-mesh, 20×20×20 k-mesh for the density of states): 19 s on 16 vCPUs (Intel Xeon)."]}}